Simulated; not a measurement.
{"formula": "Sc3SiTe2", "space_group": "C2/m", "property": "electric field gradients and quadrupole couplings", "method": {"name": "r²SCAN", "program": "dft", "known_error": "In our tests on 74 crystals, 83 quadrupole couplings of various elements lay typically 10% from the measured ones, and within 25% four times in five, though small ones can be far off."}, "notes": ["The gradients are for atoms at rest. Vzz is the tensor's principal value of largest size. A coupling is the size of eQVzz/h, for the isotope's tabulated quadrupole moment Q (Stone, IAEA, INDC(NDS)-0833, 2021). A site's number counts its element's sites in the structure's order.", "Spin–orbit coupling is left out, which can move the gradients at and beside Te. In our tests it moved some heavy elements' by next to nothing, and Bi's in Bi₂Se₃ by over half."], "caution": "Some of these results are doubtful; see the notes after them.", "values": {"sites": {"Sc1": {"Vzz_1e21_V_per_m2": 1.4, "asymmetry": 0.21, "Vzz_axis": "towards a neighbouring Te", "isotope": "45Sc", "quadrupole_coupling_size_MHz": 7.43, "highest_NQR_line_MHz": 1.59}, "Sc2": {"Vzz_1e21_V_per_m2": 1.47, "asymmetry": 0.38, "Vzz_axis": "towards a neighbouring Te", "isotope": "45Sc", "quadrupole_coupling_size_MHz": 7.82, "highest_NQR_line_MHz": 1.65}, "Si": {"Vzz_1e21_V_per_m2": 0.04, "asymmetry": 0.39}, "Te1": {"Vzz_1e21_V_per_m2": -1.83, "asymmetry": 0.19}, "Te2": {"Vzz_1e21_V_per_m2": -6.16, "asymmetry": 0.14}, "Te3": {"Vzz_1e21_V_per_m2": 3.2, "asymmetry": 0.86}}}, "structure": {"cell": {"a": 7.023, "b": 12.166, "c": 7.117, "beta": 109.2}, "sites": [["Sc", "4i", 0.285, 0, 0.782], ["Sc", "8j", 0.2465, 0.3214, 0.7772], ["Si", "4g", 0, 0.3322, 0], ["Te", "2a", 0, 0, 0], ["Te", "2d", 0, 0.5, 0.5], ["Te", "4h", 0, 0.1602, 0.5]], "relaxed_in": "r²SCAN", "starting_structure": "a calculated one from the Alexandria database"}, "ground_state": {"method": "r²SCAN", "program": "dft", "energy_above_hull_meV_per_atom": 3, "magnetic_order": "none"}, "notes_on_the_results": {"notes": ["At Si, Te1, Te2 and Te3, a coarser mesh of k-points may change the gradient by up to a quarter, or by 0.04 × 10²¹ V/m² where it is small.", "Where the asymmetry is near 1, Vzz's sign and axis say little."]}, "run_times": {"this_property": ["r²SCAN single point with electric field gradients, 2 runs (12 atoms): 11 s (288 k-points) and 20 s (9×9×9 k-mesh) on 16 vCPUs (AMD EPYC)."]}}